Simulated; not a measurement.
{"formula": "CuGaSe2", "space_group": "I-42d", "property": "sound speeds, the Debye temperature, and rough estimates of the thermal conductivity", "method": {"name": "Christoffel's equation for sound, starting from the crystal as relaxed in PBEsol", "program": "dft", "run_in": "PBEsol", "by_quantity": ["Debye temperature, longitudinal speed of sound, transverse speed of sound: PBEsol, from the elastic constants"], "in_general": "The elastic constants, from strained cells in the ground state's own method, give the speeds and the Debye temperature. Cahill's model gives the conductivity of a glass, and Slack's formula a rough one for the crystal, with no scattering calculated and the anharmonicity guessed from Poisson's ratio. In our test on 51 measured crystals, with r²SCAN's elastic constants, Slack's was typically off by a factor of 2.6, either way. The ground state's own program gives the stresses. Our own scripts fit the elastic constants to them, and apply the published formulas."}, "values": {"longitudinal_sound_speed_of_a_polycrystal_in_km/s": 4.46, "shear_sound_speed_of_a_polycrystal_in_km/s": 2.34, "Debye_mean_of_the_sound_speeds_in_km/s": 2.59, "highest_sound_speed_in_any_direction_in_km/s": 4.76, "lowest_sound_speed_in_any_direction_in_km/s": 1.85, "acoustic_impedance_of_a_polycrystal_in_MRayl": 25.1, "Debye_temperature_from_the_elastic_constants_in_K": 278, "least_lattice_thermal_conductivity_at_300_K_by_Cahill's_model_in_W/(m_K)": 0.62, "lattice_thermal_conductivity_at_300_K_by_Slack's_formula_in_W/(m_K)": 3.3}, "structure": {"cell": {"a": 5.57, "c": 11.073}, "sites": [["Cu", "4a", 0, 0, 0], ["Ga", "4b", 0, 0, 0.5], ["Se", "8d", 0.2418, 0.25, 0.125]], "relaxed_in": "PBEsol", "starting_structure": "a measured one from the Crystallography Open Database"}, "notes_on_the_results": {"notes": ["Sound, from the elastic constants by the DFT code's PBEsol: in a polycrystal 4.46 km/s lengthwise and 2.34 in shear, from a bulk modulus of 70.9 GPa, a shear modulus of 30.9 GPa and a density of 5.63 g/cm³. Its acoustic impedance is 25.1 MRayl.", "The three waves' speeds in km/s are 4.15, 2.76 and 2.74 along a; 4.14, 2.74 and 2.74 along c. Over all directions they range from 1.85 to 4.76.", "Debye temperature: 278 K, from a mean speed of 2.59 km/s, which is over the single crystal's directions and weights the slowest waves most.", "Cahill's model gives 0.62 W/(m K) at 300 K for the conductivity that its lattice would have as a glass, which is roughly the least that it could have.", "Slack's formula gives 3.3 W/(m K) at 300 K, for 8 atoms in the primitive cell and a Grüneisen parameter of 1.83, which is only guessed from Poisson's ratio, 0.31. No scattering of phonons was calculated."]}, "run_times": {"this_calculation": ["PBEsol relaxation in a fixed cell for the elastic constants, 4 runs (8 atoms, 12×12×12 k-mesh): from 79 s (5 steps) to 5.4 min (4 steps) on 16 vCPUs, summing to 11 min."]}}